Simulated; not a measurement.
{"formula": "VF5", "space_group": "P2_1", "property": "effective masses", "method": {"name": "r²SCAN+rVV10 without spin–orbit coupling or phonons, as the bare bands' conductivity masses, averaged over each edge's carriers at 300 K", "program": "The DFT code and BoltzTraP2 26.3.1"}, "notes": ["A carrier's mass is the harmonic mean over directions.", "The distance to the next band is the least at one k-point, among the states within 0.1 eV of the edge.", "A density-of-states mass gives the effective density of states at 300 K, and can lie under the conductivity mass where a band isn't parabolic.", "Values are capped at 50 mₑ. A heavier mass is only rough, and the interpolation's noise can make it far too light.", "Coordinates of k are in the reciprocal axes of the conventional cell.", "The remaining notes are on the crystal's structure and ground state.", "The gap of a halide in r²SCAN+rVV10 is typically 25 to 35% too narrow, by our tests."], "caution": "Some of these results are doubtful; see the notes after them.", "values": {"electron_mass_mₑ": 8.4, "electron_masses_by_direction_mₑ": {"along a": 2.9, "normal to the ab plane": "over 50", "along b": "over 50"}, "electron_density_of_states_mass_mₑ": 15, "effective_density_of_conduction_states_at_300_K_per_cm3": 1.5e+21, "conduction_bottom_at": "zone-boundary point k = (0, 0, 0.5)", "distance_to_the_next_conduction_band_eV": 0.0, "hole_mass_mₑ": 30, "hole_masses_by_direction_mₑ": {"along b": 19, "at 15° from [101]": 26, "along [10−1]": "over 50"}, "hole_density_of_states_mass_mₑ": 23, "effective_density_of_valence_states_at_300_K_per_cm3": 2.8e+21, "valence_top_at": "near k = (0.16, 0, 0.05)", "distance_to_the_next_valence_band_eV": 0.0}, "structure": {"cell": {"a": 5.126, "b": 8.745, "c": 6.893, "beta": 94.69}, "sites": [["V", "2a", 0.1783, 0, 0.0444], ["V", "2a", 0.2779, 0.401, 0.5764], ["F", "2a", 0.2097, 0.8274, 0.9277], ["F", "2a", 0.1643, 0.1348, 0.2272], ["F", "2a", 0.0374, 0.5808, 0.1247], ["F", "2a", 0.0988, 0.4017, 0.8319], ["F", "2a", 0.4579, 0.0754, 0.9663], ["F", "2a", 0.4391, 0.3999, 0.3716], ["F", "2a", 0.4095, 0.8894, 0.2536], ["F", "2a", 0.032, 0.9095, 0.5339], ["F", "2a", 0.3021, 0.5955, 0.6208], ["F", "2a", 0.2727, 0.2057, 0.6143]], "relaxed_in": "r²SCAN+rVV10", "starting_structure": "a calculated one from the Materials Project"}, "ground_state": {"method": "r²SCAN+rVV10", "program": "dft", "energy_above_hull_meV_per_atom": 0, "magnetic_order": "none"}, "notes_on_the_results": {"notes": ["Electrons, whose edge lies at the zone-boundary point k = (0, 0, 0.5): 2.87 mₑ along a, 130 normal to the ab plane and 480 along b, with a harmonic mean of 8.37. Their density-of-states mass, with all bands and valleys, is 15.4 mₑ. At the edge's own wavevector, the next band lies 0.01 eV higher. Among the states within 0.1 eV of the edge, that vertical distance falls to zero.", "The valence band comes within 0.02 eV of its top at the zone-boundary point k = (0, 0, 0.5) too.", "Holes, whose edge lies at a point near k = (0.16, 0, 0.05): 18.6 mₑ along b, 25.7 at 15° from [101] and 120 along [10−1], with a harmonic mean of 29.8. Their band comes within 0.02 eV of that edge at the zone-boundary point k = (0, 0, 0.5), where the gap counts as direct. Their density-of-states mass, with all bands and valleys, is 23.4 mₑ. At the edge's own wavevector, the next band lies 0.09 eV lower. Among the states within 0.1 eV of the edge, that vertical distance falls to zero.", "The remaining notes are on the crystal's structure and ground state.", "The crystal's relaxation moved far from the starting structure."], "on_the_method": {"known_error": "We have no test on bands as narrow as its electrons' and holes', whose masses depend strongly on the functional, and whose real carriers often hop as small polarons."}}, "run_times": {"this_property": ["r²SCAN+rVV10 single point with band energies, 4 runs (24 atoms, 36 k-points): from 15 s (bands at 58 k-points) to 47 s (bands at 320 k-points) on 16 vCPUs (AMD EPYC), summing to 2.3 min.", "r²SCAN+rVV10 single point with band energies (24 atoms, 36 k-points, bands at 1 k-point): 20 s on 4 vCPUs (AMD EPYC).", "BoltzTraP2, band interpolation and Boltzmann transport (24 atoms, 18 bands, 269 irreducible k-points): 6 s on 4 vCPUs (Intel Xeon).", "Together these used 38 vCPU-minutes."]}}